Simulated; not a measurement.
{"formula": "Nb2Fe3Ni", "space_group": "P6_3/mmc", "property": "altermagnetism and spin splitting", "method": {"name": "r²SCAN", "program": "dft", "known_error": "Its classing of a given order agreed with a second analysis for all 137 antiferromagnets in our tests, so it is as sure as the calculated order and structure."}, "notes": ["The remaining notes are on the crystal's structure and ground state.", "r²SCAN puts the magnetic metals Cr, Fe and Co too low in energy beside many of their compounds, so one that has been made can seem unstable, most of all where that element is among its competing phases.", "r²SCAN can give a metal moments that are too large, or that the real one lacks, and can choose the wrong order."], "structure": {"cell": {"a": 4.799, "c": 7.989}, "sites": [["Nb", "4f", "1/3", "2/3", 0.0588], ["Fe", "6h", 0.8311, 0.6622, 0.25], ["Ni", "2a", 0, 0, 0]], "relaxed_in": "r²SCAN", "starting_structure": "a calculated one from the Alexandria database"}, "values": {"is_altermagnet": false, "largest_spin_moment_within_a_sphere_μB": 2.4}, "ground_state": {"method": "r²SCAN", "program": "dft", "energy_above_hull_meV_per_atom": 15, "magnetic_order": "antiferromagnetic"}, "notes_on_the_results": {"notes": ["In the calculated order, spins are parallel out to 4.16 Å, and opposed in all of the Fe–Fe pairs at 4.23 Å and in none at 4.80 Å. The real crystal's pattern can be another.", "It isn't an altermagnet, since an inversion takes one spin's atoms to the other's, which makes the two spins' bands the same at every k-point. None of the orders that were searched is one."]}}